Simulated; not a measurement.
{"formula": "Rh4AgZnGa2", "space_group": "P4/mmm", "property": "electric field gradients and quadrupole couplings", "method": {"name": "r²SCAN", "program": "dft", "known_error": "In our tests on 74 crystals, 83 quadrupole couplings of various elements lay typically 10% from the measured ones, and within 25% four times in five, though small ones can be far off."}, "notes": ["The gradients are for atoms at rest. Vzz is the tensor's principal value of largest size. A coupling is the size of eQVzz/h, for the isotope's tabulated quadrupole moment Q (Stone, IAEA, INDC(NDS)-0833, 2021). A site's number counts its element's sites in the structure's order."], "caution": "Some of these results are doubtful; see the notes after them.", "values": {"sites": {"Rh": {"Vzz_1e21_V_per_m2": -1.74, "asymmetry": 0.64}, "Ag": {"Vzz_1e21_V_per_m2": null}, "Zn": {"Vzz_1e21_V_per_m2": -0.06, "asymmetry": 0.0, "isotope": "67Zn", "quadrupole_coupling_size_MHz": 0.163, "highest_NQR_line_MHz": 0.049}, "Ga1": {"Vzz_1e21_V_per_m2": -0.5, "asymmetry": 0.0, "Vzz_axis": "along c", "isotope": "69Ga", "quadrupole_coupling_size_MHz": 2.08, "highest_NQR_line_MHz": 1.04}, "Ga2": {"Vzz_1e21_V_per_m2": 0.65, "asymmetry": 0.0, "Vzz_axis": "along c", "isotope": "69Ga", "quadrupole_coupling_size_MHz": 2.69, "highest_NQR_line_MHz": 1.35}}}, "structure": {"cell": {"a": 4.265, "c": 6.136}, "sites": [["Rh", "4i", 0, 0.5, 0.2621], ["Ag", "1a", 0, 0, 0], ["Zn", "1d", 0.5, 0.5, 0.5], ["Ga", "1b", 0, 0, 0.5], ["Ga", "1c", 0.5, 0.5, 0]], "relaxed_in": "r²SCAN", "starting_structure": "a calculated one from the Open Quantum Materials Database"}, "ground_state": {"method": "r²SCAN", "program": "dft", "energy_above_hull_meV_per_atom": 112, "magnetic_order": "none"}, "notes_on_the_results": {"notes": ["In 10²¹ V/m², Vzz comes out as −0.18 (asymmetry 0.00) at Ag. That isn't given as a value, since it changes much with the k-points.", "By Löwdin's projections, Ga1's p orbital along the axis of Vzz holds 0.80 electrons, and the two across it 0.81 each on average; Ga2's p orbital along the axis of Vzz holds 0.78 electrons, and the two across it 0.78 each on average. These counts move charge from anions to cations, so they compare only between sites with like neighbours, and to about 0.03 electron. In our tests an imbalance of under 0.2 electron followed the gradient poorly.", "At Rh and Zn, a coarser mesh of k-points may change the gradient by up to a quarter, or by 0.04 × 10²¹ V/m² where it is small."]}, "run_times": {"this_property": ["r²SCAN single point with electric field gradients (8 atoms, 3,528 k-points): 11 s on 16 vCPUs (AMD EPYC).", "r²SCAN single point with electric field gradients (8 atoms, 1,694 k-points): 46 s on 4 vCPUs (Intel Xeon).", "r²SCAN single point (8 atoms, 768 k-points): 39 s on 4 vCPUs (Intel Xeon).", "Together these used 8.6 vCPU-minutes."]}}